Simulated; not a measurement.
{"formula": "TiCl4", "space_group": "P2_1/c", "property": "relaxed structure and ground state", "method": {"name": "vdW-DF2", "program": "VASP 6.6.1", "in_general": "The crystal is relaxed with density functional theory in VASP, a plane-wave PAW code, using vdW-DF2, a nonlocal van der Waals functional, with spin. DFT starts from a learned potential's guess (PET-MAD or PET-OMat) where that lies near the starting structure, and from the starting structure too where the guess goes far. A few collinear magnetic orders are tried wherever a moment survives, and the relaxation keeps the starting symmetry unless such an order lowers it. All this is at 0 K, for perfectly ordered crystals, without zero-point energy, spin–orbit coupling or a Hubbard U. VASP gives the energies, forces and stresses, and our own optimiser moves the atoms and the cell, with the stress corrected for the finite cutoff."}, "structure": {"cell": {"a": 9.835, "b": 6.567, "c": 9.845, "beta": 102}, "sites": [["Ti", "4e", 0.2488, 0.077, 0.3661], ["Cl", "4e", 0.0678, 0.0758, 0.1899], ["Cl", "4e", 0.1921, 0.5803, 0.0451], ["Cl", "4e", 0.311, 0.1054, 0.9233], ["Cl", "4e", 0.4233, 0.5847, 0.8032]], "relaxed_in": "vdW-DF2", "starting_structure": "a measured one from the Crystallography Open Database", "before_relaxation": {"space_group": "P2_1/c", "cell": {"a": 9.67, "b": 6.474, "c": 9.682, "beta": 102.17}, "sites": [["Ti", "4e", 0.2491, 0.0767, 0.3667], ["Cl", "4e", 0.0686, 0.0749, 0.1911], ["Cl", "4e", 0.1932, 0.5797, 0.0447], ["Cl", "4e", 0.3102, 0.1077, 0.9235], ["Cl", "4e", 0.4228, 0.5833, 0.8043]]}}, "values": {"volume_Å3_per_atom": 31.1, "density_g_per_cm3": 2.03, "formation_energy_eV_per_atom": -1.884, "band_gap_eV": 3.06, "least_direct_gap_eV": 3.09, "magnetic_order": "none"}, "measured": ["Measured at 150 K: a = 9.670 Å, b = 6.474 Å, c = 9.682 Å and β = 102.17° (Dawson et al., Acta Crystallographica E, 2002; COD 2201249). The relaxed volume is 5.0% larger. In the measured cell, the relaxed fractional coordinates put every atom within 0.02 Å of its measured place."], "notes_on_the_results": {"notes": ["Relaxed TiCl₄: space group P2_1/c, 20 atoms in the primitive cell, 31.10 Å³ per atom, 2.03 g/cm³", "Neighbours: Ti has 4 Cl at 2.21 Å [TiCl₄ tetrahedron]. Cl1 has 1 Ti at 2.21 Å. Cl2 has 1 Ti at 2.21 Å. Cl3 has 1 Ti at 2.21 Å. Cl4 has 1 Ti at 2.21 Å.", "The strongest bonds, judged by their lengths, form separate TiCl₄ groups, and the shortest contact between those is Cl–Cl at 3.75 Å.", "DFT ends in this structure both from the starting structure and from a learned potential's guess.", "Formation energy: −1.884 eV per atom, from hcp Ti (space group P6_3/mmc) and Cl₂ molecules.", "Magnetism: no moments survive from a start with parallel spins.", "Band gap (vdW-DF2): 3.06 eV, indirect, from the zone-boundary point k = (0.5, 0, 0) to the zone-boundary point k = (0, 0.5, 0.5). The least direct gap is 3.09 eV, at a point near k = (0, 0.43, 0). Here k is in the reciprocal axes of the conventional cell."]}, "run_times": {"this_calculation": ["VASP, vdW-DF2 single point, 2 runs (20 atoms, 12 k-points, spin-polarised, light settings): 77 to 91 s each on 32 vCPUs (AMD EPYC).", "The learned potential PET-OMat, finite-difference Hessian to precondition DFT's relaxation, 3 runs (20 atoms): 10 to 12 s each on 4 vCPUs (AMD EPYC), summing to 33 s.", "VASP, vdW-DF2 relaxation, 3 runs (20 atoms): from 3.7 min (8 k-points, 4 steps) to 7.3 min (32 k-points, 3 steps) on 32 vCPUs (AMD EPYC), summing to 18 min.", "VASP, vdW-DF2 single point with band energies (20 atoms, 18 k-points, bands at 138 k-points): 14 min on 32 vCPUs (Intel Xeon).", "Together these used 18 vCPU-hours."]}}